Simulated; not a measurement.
{"formula": "Sc11Nb3O24", "space_group": "P1", "property": "point defect", "of": {"defect": "W on Nb's site", "site": ["Nb", "1a", 0.5113, 0.3189, 0.6517]}, "method": {"name": "r²SCAN supercell at one k-point, searched from several starting structures in PBEsol, relaxed in VASP, given its energies by single points in our DFT code, corrected for its size, and set against HSE06's band edges", "program": "VASP 6.6.1 for the supercells' structures, with our DFT code for their energies, our DFT code for the band edges and the permittivity, and pydefect 0.10.1 for the correction", "known_error": "Twenty donors' levels were 0.15 eV from measured ones on average, but the seven deeper than 0.1 eV were 0.4 off and the worst 1.4; formation energies were 0.5 eV off for Schottky and Frenkel pairs, nearly all in halides, and a like calculation of neutral oxygen vacancies was 0.8 eV off. All those tests but the oxygen vacancies' had VASP's energies for the supercells, and not our DFT code's. The cells weren't relaxed again in our DFT code, which would usually change the energies only slightly. A capture's relaxation and emission peak are more sensitive to that."}, "notes": ["Each charge's spin was chosen at a k-point that splits degenerate levels, and in PBEsol unless another came close there, so a higher one may be the true one. Only the nearest neighbours are listed, so longer bonds may be left out. In such a compound of Nb, HSE06's gap may be too wide as well as too narrow, and the levels' depths err with it. The edges' error also passes into the formation energies of charged states, and of those with a shallow or localised carrier.", "Spin–orbit coupling is left out, though it is strong in the 5d shell of W, so any level or spin that involves that shell is less sure.", "The remaining notes are on the crystal's structure and ground state.", "In a wide-gap oxide of Ti, V, Nb, Ta, Mo or W, the gap in r²SCAN is typically 0 to 15% below the measured edge of absorption, by our tests."], "caution": "Some of these results are doubtful; see the notes after them.", "values": {"host_band_gap_eV": 4.52, "stable_charges": [1, 0], "further_charges_may_be_stable": true, "transition_levels": [{"charges": "+1/0", "above_valence_band_eV": 3.64, "below_conduction_band_eV": 0.88}], "formation_energy_with_fermi_level_at_valence_band_top_eV": {"+1": -3.23, "0": 0.41}, "formation_energy_with_fermi_level_in_mid_gap_eV": -0.97, "growth_for_these_energies": {"favours_the_defect": "most", "chemical_potentials_from_elements_at_0_K_eV": {"W": 0.0, "Nb": -2.37}, "in_equilibrium_with": ["the phases into which the crystal would decompose, in its place", "elemental W", "solid Sc₂O₃ from the Materials Project", "solid ScNbO₄ from the Materials Project", "solid Sc₆WO₁₂ from Alexandria"]}, "unpaired_electrons": {"+1": 0, "0": 1}, "capture_of_a_carrier": {"charge_before": 0, "captures": "hole", "zero_phonon_line_eV": 3.64, "relaxation_energy_eV": 0.93, "mean_phonon_energy_meV": 82, "huang_rhys_factor": null, "classical_barrier_to_nonradiative_capture_eV": null, "emission_peak_if_radiative_eV": 2.71, "emission_width_at_300_K_eV": 0.68}}, "structure": {"cell": {"a": 6.071, "b": 6.115, "c": 23.563, "alpha": 92.93, "beta": 92.93, "gamma": 99.26}, "sites": [["Sc", "1a", 0, 0, 0], ["Sc", "1a", 0.0055, 0.8263, 0.1546], ["Sc", "1a", 0.0232, 0.6618, 0.3032], ["Sc", "1a", 0.0427, 0.3941, 0.5692], ["Sc", "1a", 0.0479, 0.1536, 0.8674], ["Sc", "1a", 0.2276, 0.7498, 0.687], ["Sc", "1a", 0.234, 0.5146, 0.9823], ["Sc", "1a", 0.2733, 0.8998, 0.5533], ["Sc", "1a", 0.2733, 0.4138, 0.1175], ["Sc", "1a", 0.3013, 0.6387, 0.8267], ["Sc", "1a", 0.477, 0.0064, 0.9364], ["Sc", "1a", 0.4869, 0.7766, 0.2312], ["Sc", "1a", 0.5118, 0.5088, 0.4986], ["Sc", "1a", 0.5145, 0.1569, 0.8043], ["Sc", "1a", 0.5517, 0.6571, 0.3664], ["Sc", "1a", 0.7315, 0.2608, 0.1857], ["Sc", "1a", 0.7381, 0.0229, 0.4815], ["Sc", "1a", 0.7719, 0.4114, 0.0548], ["Sc", "1a", 0.8048, 0.1451, 0.326], ["Sc", "1a", 0.8108, 0.91, 0.6149], ["Sc", "1a", 0.9805, 0.5099, 0.4354], ["Sc", "1a", 0.9827, 0.2716, 0.7312], ["Nb", "1a", 0.2561, 0.2452, 0.2491], ["Nb", "1a", 0.2724, 0.0849, 0.404], ["Nb", "1a", 0.5113, 0.3189, 0.6517], ["Nb", "1a", 0.5437, 0.8928, 0.0755], ["Nb", "1a", 0.7535, 0.7491, 0.7492], ["Nb", "1a", 0.7675, 0.5817, 0.9041], ["O", "1a", 0.0245, 0.6197, 0.7584], ["O", "1a", 0.0499, 0.5076, 0.8791], ["O", "1a", 0.0536, 0.7042, 0.608], ["O", "1a", 0.0845, 0.3039, 0.0453], ["O", "1a", 0.1282, 0.1694, 0.172], ["O", "1a", 0.1532, 0.1177, 0.3217], ["O", "1a", 0.1628, 0.7614, 0.3865], ["O", "1a", 0.1593, 0.8335, 0.2342], ["O", "1a", 0.1938, 0.6028, 0.5061], ["O", "1a", 0.2252, 0.2024, 0.946], ["O", "1a", 0.2327, 0.407, 0.6796], ["O", "1a", 0.2357, 0.3003, 0.7982], ["O", "1a", 0.2945, 0.865, 0.0103], ["O", "1a", 0.2966, 0.9541, 0.8564], ["O", "1a", 0.3054, 0.7625, 0.1238], ["O", "1a", 0.3386, 0.536, 0.2941], ["O", "1a", 0.3734, 0.4078, 0.4135], ["O", "1a", 0.388, 0.0683, 0.4811], ["O", "1a", 0.4028, 0.0089, 0.6422], ["O", "1a", 0.4027, 0.3687, 0.5769], ["O", "1a", 0.4438, 0.8414, 0.7572], ["O", "1a", 0.4663, 0.6496, 0.9218], ["O", "1a", 0.4731, 0.4564, 0.1962], ["O", "1a", 0.4883, 0.555, 0.0481], ["O", "1a", 0.5304, 0.1952, 0.1043], ["O", "1a", 0.5327, 0.1291, 0.2585], ["O", "1a", 0.5559, 0.0115, 0.3788], ["O", "1a", 0.5919, 0.8156, 0.5481], ["O", "1a", 0.6299, 0.6677, 0.6707], ["O", "1a", 0.6456, 0.3273, 0.7331], ["O", "1a", 0.6525, 0.6142, 0.822], ["O", "1a", 0.6539, 0.2591, 0.8876], ["O", "1a", 0.6823, 0.0989, 0.0081], ["O", "1a", 0.6976, 0.9175, 0.1693], ["O", "1a", 0.7291, 0.71, 0.446], ["O", "1a", 0.7413, 0.8057, 0.296], ["O", "1a", 0.791, 0.3635, 0.505], ["O", "1a", 0.8019, 0.4606, 0.3561], ["O", "1a", 0.8102, 0.2613, 0.632], ["O", "1a", 0.8316, 0.0376, 0.7946], ["O", "1a", 0.852, 0.8461, 0.0719], ["O", "1a", 0.8632, 0.9067, 0.9145], ["O", "1a", 0.8897, 0.568, 0.9808], ["O", "1a", 0.9134, 0.488, 0.1365], ["O", "1a", 0.9455, 0.3479, 0.2563], ["O", "1a", 0.9725, 0.1528, 0.421], ["O", "1a", 0.9734, 0.9499, 0.6994], ["O", "1a", 0.998, 0.0534, 0.5482]], "relaxed_in": "r²SCAN", "starting_structure": "a calculated one from the Materials Project"}, "ground_state": {"method": "r²SCAN", "program": "our DFT code", "energy_above_hull_meV_per_atom": 12, "magnetic_order": "none"}, "notes_on_the_results": {"notes": ["Charges from +1 to −1 were calculated, in a supercell of 228 atoms whose images lie 9.3 Å apart. There, at one mean-value k-point, away from Γ, VASP relaxed 13 defect structures with PBEsol, and then, with r²SCAN, the best at each charge that the defect held. A relaxation stops, often at its first step in the second functional, once it is predicted to gain under 4 meV more in the first or 8 meV in the second, and that gain is counted. One that runs out of steps may have up to 50 meV left. The size correction (after Kumagai and Oba) uses a static permittivity of 24 to 32 by axis. Of three sites it is on the one that is lowest at a charge of +1, by 0.47 and 0.72 eV in PBEsol. Its other charges were started only there, and on another site its levels may differ. Of the six sites that Nb has, only three were calculated.", "Aligned by the mean electrostatic potential, HSE06's valence-band top lies 0.66 eV below r²SCAN's, and its conduction-band bottom 0.42 eV above r²SCAN's, whose gap is 3.45 eV with the supercell's settings. Unless it is said below, a deep level stays put while those edges move, so its depth changes by that edge's shift.", "The formation energies and levels are from single points in our DFT code with r²SCAN, at the same k-point, on the structures that VASP relaxed: the perfect cell's and the defect's at charges of +1, 0 and −1. The elements' energies are our DFT code's too, as the chemical potentials are. The structures, the spins, the orbitals that decide which states count and the relaxation that follows a capture are VASP's. So are r²SCAN's own gap and band edges above, and the energy by which the perfect crystal traps a carrier, which therefore compares only roughly with the energies here.", "At a charge of +1, it has 6 O at 1.84 to 2.07 Å, where Nb had 6 O at 1.90 to 2.15 Å. At a charge of 0, with one unpaired electron and 75% of the atoms' spin on one W, it has 6 O at 1.86 to 2.09 Å, where Nb had 6 O at 1.90 to 2.15 Å. At a charge of −1, it has 6 O at 1.85 to 2.03 Å, where Nb had 6 O at 1.90 to 2.15 Å.", "These energies put the crystal 12 meV per atom above its competing phases of other formulas, which is within the functional's error, so it is taken as level with them, which narrows the chemical potentials' range or fixes them.", "At a charge of 0 the defect can capture a hole from the valence-band top, which frees 3.64 eV. The atoms then move, by 1.8 amu^½ Å in mass-weighted distance, and give 0.93 eV to phonons, so the emission peaks at 2.71 eV. Of that relaxation, 0.16 eV is the correction for the cell's size, mostly for the ions' polarisation beyond it. The motion and its forces are only those within the cell. By the forces that set off that motion, the phonons' mean energy is 82 meV. That makes the band 0.65 eV wide at half its height in the cold, and 0.68 eV at 300 K. The classical barrier to capture and the Huang–Rhys factor are too sensitive to the small forces that were left on the initial structure to be given. Any error in HSE06's gap passes into these energies. Stiff modes rule the phonons' mean energy, so a Huang–Rhys factor made from it would be a lower bound. This isn't the light of a transition within W's own d or f shells, which wasn't calculated. The hole is taken from its band's edge, though by this method it first traps itself in this crystal, by 0.74 eV, which would lower the zero-phonon line by as much. In our tests in GaN, this method's emission peaks were 0.15 to 0.9 eV too low.", "Where W has a partly filled d or f shell, its levels are less sure, since r²SCAN misplaces such a shell. At a charge of −1 a state with two unpaired electrons lay lowest in PBEsol, but had some of its charge in a band. So the one that was kept, with no unpaired electrons, may be an excited state, and that charge more stable than it seems.", "At a charge of −1, but for the move of the conduction-band bottom to HSE06's, electrons are bound hardly more deeply than in the perfect crystal, if at all, and may lie on the host. So that charge isn't counted. Whether a charge more negative than 0 is stable isn't known, since that turns on an energy that this method can't give.", "These numbers aren't settled, and are only for information. With the Fermi level at the valence-band top, the formation energy came out at 4.89 eV at a charge of −1. Counted from the valence-band top, the runs put the level (0/−1) at 4.48 eV.", "O₂ is taken as no richer than at 1000 K and 1 bar, and all else is at 0 K. With the Fermi level less than 3.23 eV above the valence-band top its energy is below zero, so it would form until it had pushed the Fermi level back.", "Another form of this crystal is 4 meV per atom lower, so this one may be unstable to a distortion that this supercell can't hold."]}, "run_times": {"this_property": ["Our DFT code, r²SCAN single point (76 atoms, 16 k-points): 23 s on 16 vCPUs (AMD EPYC).", "Our DFT code, HSE06 single point with band energies (76 atoms, 9 k-points, bands at 4 k-points): 12 min on 32 vCPUs (AMD EPYC).", "Our DFT code, r²SCAN single point with band energies (76 atoms, 30 k-points, bands at 4 k-points): 50 s on 16 vCPUs (AMD EPYC).", "Our DFT code, r²SCAN DFPT Γ-point phonons, permittivity and Born charges with their ground state (76 atoms, 16 k-points, further k-points of its own for the field's response): 90 min on 16 vCPUs (AMD EPYC).", "pydefect, finite-size charge corrections, 16 runs: 3 to 5 s each on 4 vCPUs, summing to 56 s.", "Our DFT code, r²SCAN single point, 3 runs (228 atoms, 1 k-point): from 6.1 min to 9.9 min (charged cell) on 4 vCPUs (Intel Xeon), summing to 25 min.", "Our DFT code, r²SCAN single point (228 atoms, 1 k-point, spin-polarised): 4.0 min on 16 vCPUs (Intel Xeon).", "Its runs, timed or not, include those on the perfect crystal, and any on an element, but not those behind its hull of competing phases."]}}